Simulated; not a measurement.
{"material": "amorphous SiO₂/largely crystalline HfO₂ with an oxide layer of 75% Ag and 25% Sr", "family": "dipole layers between amorphous silica and largely crystalline hafnia", "design": {"dopant": "Ag", "codopant": "Sr", "share": 25}, "added_cations_1e14_per_cm2": {"Ag": 5.44, "Sr": 1.81}, "method": "Learned potentials made this structure. NEP89 quenched the two films, and PET-MAD relaxed them, and then, with every mass set to 25 u, melted the middle of the stack at 5000 K, held it at 3200 K for 4.5 ps, cooled it to 1400 K in 9 ps and then to 100 K, and relaxed it. r²SCAN at 500 eV (PAW, Γ point, dipole correction) then relaxed it for up to 12 steps, towards 0.12 eV/Å. Atoms tagged 0 stayed where the potentials put them, and those tagged 2 moved as one body. The undoped stacks' and crystalline oxides' values were calculated beforehand in the DFT code, with the same PAW files. A threshold shift is the vacuum step of a blank, which is the same stack with a layer of HfO₂, less this stack's.", "check_against_measurements": "This method missed its check: for six elements, differences between mean shifts were 0.32 V off, where 0.25 was allowed and predicting no change gives 0.44. That supports a large change's direction, and not its size. The other quantities are unchecked. No measured shift was compared for Ag. Measured with Sr alone, in other stacks: the most negative of five caps of unknown dose (Kirsch et al., Applied Physics Letters, 2008), whose shifts were 0.25 to 0.6 V in size (Sivasubramani et al., VLSI Symposium 2007).", "limits": "There is no silicon channel, gate metal or fixed charge, and the layer was put at the interface by hand. The potentials have no explicit long-range electrostatics. PET-MAD's energies favour large dipoles more than r²SCAN's do, so it probably exaggerates differences between layers. The slab's free faces can set its gap. The melt's height is fixed by an assumed volume for each oxide, which the added thickness mostly repeats.", "note": "This is one small glass. Its step scatters from glass to glass by 0.6 to 1.2 V, depending on the layer, so only the mean of many is a prediction. A state's shares are as the DFT code divides it among the atoms, and another division would give other shares.", "zero_of_the_shifts": "The blank only adds HfO₂ to HfO₂, which should shift nothing, yet its vacuum step lies 0.26 ± 0.05 V from that of the stack with no layer, for an unknown cause. So the zero of these shifts is unsure by about that much, and those from the blank were mostly more negative than the measured ones.", "threshold_shift_of_all_cells_V": {"mean": -1.051, "standard_error": 0.075, "cells": 123, "mean_from_the_stack_with_no_layer": -0.787}, "r2SCAN": {"vacuum_step_hafnia_less_silica_eV": -0.611, "slab_gap_eV": 2.336, "highest_filled_state_shares": {"O": 0.43, "Si": 0.01, "Hf": 0.02, "Sr": 0.0, "Ag": 0.53}, "lowest_empty_state_shares": {"O": 0.49, "Si": 0.1, "Hf": 0.01, "Sr": 0.01, "Ag": 0.39}, "threshold_shift_V": -1.285, "largest_force_left_eV_per_angstrom": 0.112, "dopants": {"Ag": {"effective_coordination_number": 4.3, "oxygen_bond_angstrom": 2.432, "share_of_its_oxygens_on_Si": 0.81, "share_of_its_oxygens_on_Hf": 0.26}, "Sr": {"effective_coordination_number": 4.25, "oxygen_bond_angstrom": 2.487, "share_of_its_oxygens_on_Si": 0.78, "share_of_its_oxygens_on_Hf": 0.56}}, "Si_O_Si_bridges": 41, "oxygens_on_one_Si": 15, "O_O_bonds": 0}, "structure_from_the_learned_potentials": {"cell_angstrom": [10.5, 10.5, 29.0], "elements": "O O O O Si Si O Si Si Si Si O O Si O O O O Si O O O Si O O O Si Si O Si Si Si Si O O O O Si O O O Si O Si O O O O Si O O O O O O Si Si O Si O O O O O Si O O O O Si O O Hf O O O O O O O O O O O O O O Hf O Hf O Hf O O Hf O O O O O Hf Hf O Hf O O O O O Hf O Hf Hf Hf O Hf O Hf O Hf O O O O O O Hf Hf Hf O Hf O O O Hf Hf Hf O O O O Hf Hf O Sr Ag Ag Ag Ag Ag O O Sr O O Ag O", "tags": "1110011010111111010010010010010001010111011110111000001101001110101001011121111211222112221122121211212122222221122212121212111222121121211211121111111111111", "positions_angstrom": [[0.866, 3.167, 10.488], [6.898, 7.426, 12.948], [0.899, 6.529, 10.461], [1.158, 9.436, 7.462], [10.282, 9.322, 8.268], [7.707, 6.326, 12.093], [1.514, 3.293, 13.132], [3.871, 9.848, 6.776], [2.05, 4.884, 12.944], [7.702, 5.45, 6.727], [3.824, 0.965, 10.504], [4.38, 7.118, 11.134], [8.175, 4.056, 17.62], [2.147, 9.148, 16.262], [6.859, 10.074, 13.079], [0.912, 6.102, 13.084], [6.388, 6.367, 6.528], [2.729, 10.207, 10.702], [8.786, 3.986, 9.12], [4.925, 8.612, 6.606], [10.153, 4.788, 9.352], [4.45, 1.598, 9.097], [5.206, 7.167, 7.289], [3.333, 5.284, 13.805], [5.641, 7.363, 8.854], [8.546, 9.056, 5.688], [7.036, 8.693, 13.971], [4.771, 2.083, 7.584], [7.656, 3.997, 5.993], [1.158, 4.822, 10.079], [1.164, 9.407, 5.85], [3.706, 4.853, 8.184], [9.131, 0.048, 6.091], [4.822, 4.986, 9.419], [3.899, 6.18, 7.249], [8.048, 3.46, 10.465], [9.299, 10.493, 7.721], [7.973, 3.307, 12.087], [5.124, 1.13, 14.258], [6.633, 2.343, 12.416], [9.624, 7.906, 7.807], [1.159, 9.932, 11.065], [0.923, 8.62, 12.043], [6.658, 4.289, 17.079], [5.062, 0.495, 11.496], [0.422, 7.996, 5.442], [3.094, 2.14, 11.361], [6.868, 6.145, 10.728], [5.374, 6.378, 10.147], [3.931, 3.467, 7.352], [6.352, 2.299, 7.452], [4.395, 0.877, 6.541], [0.125, 0.099, 5.384], [2.744, 9.601, 5.591], [9.246, 2.779, 12.822], [1.503, 2.413, 11.734], [9.46, 7.758, 6.172], [0.82, 0.867, 11.831], [7.792, 2.586, 6.798], [8.871, 6.288, 5.952], [9.209, 6.932, 11.909], [7.667, 4.824, 12.742], [6.454, 3.049, 15.992], [8.246, 1.367, 5.809], [5.931, 0.915, 12.879], [8.867, 2.793, 8.009], [2.391, 4.856, 11.361], [2.251, 5.004, 8.883], [7.91, 5.144, 8.333], [0.327, 7.056, 11.87], [3.472, 9.816, 8.364], [0.151, 9.624, 9.826], [3.456, 0.566, 18.928], [5.464, 1.028, 18.513], [1.48, 9.551, 23.613], [10.332, 5.798, 18.453], [3.341, 9.399, 19.975], [5.5, 3.97, 18.136], [5.468, 5.974, 19.895], [6.722, 6.052, 23.616], [8.502, 9.614, 20.002], [0.873, 2.889, 16.074], [1.794, 7.8, 21.796], [9.537, 9.556, 23.563], [9.534, 6.06, 23.57], [6.661, 5.808, 16.471], [8.436, 2.45, 19.978], [5.574, 0.803, 23.184], [4.324, 4.31, 21.603], [8.166, 6.056, 22.094], [8.335, 8.309, 17.593], [9.283, 7.764, 19.358], [4.324, 0.803, 21.598], [7.05, 4.305, 21.8], [6.319, 7.758, 16.858], [7.049, 0.804, 21.8], [2.912, 6.271, 19.878], [4.28, 6.063, 23.561], [8.318, 6.086, 19.996], [3.552, 1.935, 16.98], [5.578, 4.304, 23.187], [7.11, 10.43, 18.635], [7.048, 7.805, 21.802], [4.164, 4.5, 19.451], [1.797, 0.803, 21.796], [9.576, 0.804, 21.61], [9.536, 2.554, 23.564], [6.723, 9.555, 23.616], [1.795, 4.307, 21.79], [2.912, 9.552, 22.08], [4.281, 9.555, 23.553], [10.063, 1.192, 19.542], [4.596, 7.66, 19.55], [0.332, 0.802, 23.191], [9.576, 4.307, 21.611], [5.574, 7.804, 23.188], [2.623, 4.702, 17.939], [0.332, 4.303, 23.191], [8.405, 8.656, 14.785], [0.33, 7.801, 23.194], [6.724, 10.288, 16.649], [1.478, 6.049, 23.614], [3.213, 9.828, 17.313], [1.479, 2.556, 23.607], [8.986, 0.619, 17.98], [3.244, 2.622, 19.784], [5.36, 1.401, 16.278], [2.915, 6.054, 22.082], [8.164, 9.554, 22.092], [4.282, 2.555, 23.552], [9.139, 4.333, 19.346], [6.723, 2.554, 23.611], [6.134, 8.714, 18.824], [0.65, 8.192, 19.088], [8.166, 2.554, 22.09], [1.6, 6.624, 18.3], [2.913, 2.556, 22.078], [8.843, 0.988, 15.22], [4.549, 7.183, 17.537], [9.577, 7.801, 21.61], [0.228, 3.09, 19.063], [1.822, 2.842, 17.713], [9.154, 9.903, 16.239], [4.324, 7.803, 21.6], [9.193, 3.287, 15.247], [1.763, 1.126, 14.94], [3.694, 5.614, 15.979], [2.619, 7.855, 9.269], [9.772, 0.542, 13.397], [4.689, 4.023, 11.909], [1.426, 0.952, 18.718], [0.597, 9.711, 16.38], [3.769, 7.788, 13.433], [1.994, 7.524, 16.574], [2.624, 9.446, 14.745], [5.358, 9.433, 9.684], [5.779, 8.364, 14.976]]}, "structure_after_r2SCAN": {"cell_angstrom": [10.5, 10.5, 29.0], "elements": "O O O O Si Si O Si Si Si Si O O Si O O O O Si O O O Si O O O Si Si O Si Si Si Si O O O O Si O O O Si O Si O O O O Si O O O O O O Si Si O Si O O O O O Si O O O O Si O O Hf O O O O O O O O O O O O O O Hf O Hf O Hf O O Hf O O O O O Hf Hf O Hf O O O O O Hf O Hf Hf Hf O Hf O Hf O Hf O O O O O O Hf Hf Hf O Hf O O O Hf Hf Hf O O O O Hf Hf O Sr Ag Ag Ag Ag Ag O O Sr O O Ag O", "tags": "1110011010111111010010010010010001010111011110111000001101001110101001011121111211222112221122121211212122222221122212121212111222121121211211121111111111111", "positions_angstrom": [[0.876, 3.161, 10.439], [6.881, 7.502, 12.853], [0.898, 6.55, 10.438], [1.158, 9.436, 7.462], [10.282, 9.322, 8.268], [7.692, 6.368, 12.057], [1.505, 3.295, 13.092], [3.871, 9.848, 6.776], [2.022, 4.883, 12.915], [7.702, 5.45, 6.727], [3.822, 0.984, 10.494], [4.373, 7.096, 11.126], [8.028, 4.23, 17.491], [2.029, 9.311, 16.104], [6.855, 10.151, 13.015], [0.914, 6.122, 13.066], [6.388, 6.367, 6.528], [2.736, 10.212, 10.706], [8.786, 3.986, 9.12], [4.925, 8.612, 6.606], [10.14, 4.799, 9.368], [4.45, 1.598, 9.097], [5.206, 7.167, 7.289], [3.327, 5.262, 13.761], [5.641, 7.363, 8.854], [8.546, 9.056, 5.688], [6.945, 8.759, 13.884], [4.771, 2.083, 7.584], [7.656, 3.997, 5.993], [1.156, 4.828, 10.068], [1.164, 9.407, 5.85], [3.706, 4.853, 8.184], [9.131, 0.048, 6.091], [4.822, 4.978, 9.41], [3.899, 6.18, 7.249], [8.019, 3.479, 10.446], [9.299, 10.493, 7.721], [7.966, 3.366, 12.062], [5.064, 1.225, 14.173], [6.643, 2.398, 12.402], [9.624, 7.906, 7.807], [1.163, 9.939, 11.056], [0.934, 8.621, 12.026], [6.527, 4.475, 16.913], [5.079, 0.545, 11.46], [0.422, 7.996, 5.442], [3.096, 2.157, 11.346], [6.874, 6.151, 10.69], [5.37, 6.36, 10.136], [3.931, 3.467, 7.352], [6.352, 2.299, 7.452], [4.395, 0.877, 6.541], [0.125, 0.099, 5.384], [2.744, 9.601, 5.591], [9.274, 2.902, 12.776], [1.507, 2.422, 11.691], [9.46, 7.758, 6.172], [0.813, 0.883, 11.786], [7.792, 2.586, 6.798], [8.871, 6.288, 5.952], [9.207, 6.94, 11.89], [7.62, 4.874, 12.726], [6.34, 3.223, 15.833], [8.246, 1.367, 5.809], [5.923, 0.979, 12.84], [8.867, 2.793, 8.009], [2.36, 4.866, 11.343], [2.251, 5.004, 8.883], [7.91, 5.144, 8.333], [0.321, 7.068, 11.844], [3.472, 9.816, 8.364], [0.152, 9.62, 9.824], [3.313, 0.742, 18.78], [5.336, 1.203, 18.361], [1.356, 9.73, 23.452], [10.21, 5.961, 18.298], [3.222, 9.574, 19.815], [5.339, 4.151, 17.938], [5.333, 6.148, 19.725], [6.598, 6.232, 23.454], [8.42, 9.808, 19.847], [0.744, 3.041, 15.939], [1.67, 7.98, 21.635], [9.413, 9.735, 23.402], [9.41, 6.24, 23.409], [6.549, 5.992, 16.315], [8.294, 2.612, 19.816], [5.45, 0.983, 23.023], [4.2, 4.49, 21.442], [8.042, 6.236, 21.933], [8.225, 8.485, 17.493], [9.191, 7.934, 19.225], [4.2, 0.983, 21.437], [6.926, 4.485, 21.639], [6.234, 7.963, 16.722], [6.925, 0.984, 21.638], [2.781, 6.449, 19.709], [4.156, 6.242, 23.4], [8.199, 6.263, 19.84], [3.423, 2.104, 16.831], [5.454, 4.484, 23.026], [6.993, 10.615, 18.513], [6.924, 7.984, 21.641], [4.03, 4.686, 19.297], [1.673, 0.983, 21.635], [9.452, 0.984, 21.448], [9.412, 2.734, 23.404], [6.599, 9.734, 23.455], [1.671, 4.486, 21.629], [2.788, 9.732, 21.919], [4.157, 9.735, 23.392], [9.926, 1.352, 19.39], [4.477, 7.849, 19.393], [0.208, 0.982, 23.03], [9.452, 4.486, 21.45], [5.45, 7.983, 23.027], [2.492, 4.87, 17.781], [0.208, 4.483, 23.03], [8.25, 8.678, 14.794], [0.206, 7.981, 23.033], [6.594, 10.426, 16.533], [1.354, 6.229, 23.453], [3.08, 10.005, 17.157], [1.355, 2.736, 23.446], [8.862, 0.793, 17.814], [3.111, 2.799, 19.626], [5.242, 1.576, 16.19], [2.791, 6.234, 21.921], [8.04, 9.734, 21.931], [4.158, 2.735, 23.391], [9.014, 4.507, 19.204], [6.599, 2.734, 23.45], [6.031, 8.895, 18.71], [0.556, 8.351, 18.922], [8.042, 2.734, 21.929], [1.473, 6.781, 18.12], [2.789, 2.735, 21.917], [8.649, 1.068, 15.045], [4.456, 7.391, 17.376], [9.453, 7.981, 21.449], [0.092, 3.256, 18.914], [1.683, 3.016, 17.578], [9.04, 10.035, 16.121], [4.2, 7.982, 21.439], [9.044, 3.38, 15.191], [1.786, 1.306, 14.804], [3.715, 5.756, 15.894], [2.642, 7.856, 9.298], [9.803, 0.668, 13.365], [4.723, 4.083, 12.187], [1.292, 1.119, 18.572], [0.483, 9.867, 16.221], [3.607, 7.857, 13.385], [1.888, 7.682, 16.393], [2.516, 9.61, 14.588], [5.339, 9.418, 9.734], [5.63, 8.477, 14.819]]}, "run_times": ["melt and quench of 2 cells with the learned potential PET-MAD, 64 runs (157 atoms): 2,708 to 5,599 s each on 4 vCPUs (AMD EPYC, Intel Xeon).", "r²SCAN relaxation, 125 runs (157 atoms): 108 to 845 s each on 16 vCPUs (AMD EPYC, Intel Xeon).", "HSE06 single point, 4 runs (157 atoms): 424 to 968 s each on 16 vCPUs (AMD EPYC, Intel Xeon)."]}